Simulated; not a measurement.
{"formula": "Zr3IrCu2Al3", "space_group": "P-62m", "property": "plasma frequency and Fermi velocity", "method": {"name": "r²SCAN", "program": "The DFT code and BoltzTraP2 26.3.1", "known_error": "In our tests on 28 metals, its plasma frequencies missed the measured ones by 13% in the median and were mostly too high, most of all in the magnets Fe and FeSn, at 1.7 and 2.6 times the measured."}, "notes": ["BoltzTraP2 interpolated the bands from 126 irreducible k-points. The sums over the Fermi surface are at 300 K, without spin–orbit coupling. The plasma frequency is Drude's, unscreened. All electrons are taken to have one mean free path λ, which isn't calculated. Correlations that make electrons heavier are left out."], "structure": {"cell": {"a": 6.563, "c": 4.068}, "sites": [["Zr", "3f", 0.4181, 0, 0], ["Ir", "1a", 0, 0, 0], ["Cu", "2d", "1/3", "2/3", 0.5], ["Al", "3g", 0.754, 0, 0.5]], "relaxed_in": "r²SCAN", "starting_structure": "a calculated one from the Open Quantum Materials Database"}, "values": {"plasma_frequency_eV": 2.93, "rms_fermi_velocity_1e5_m_per_s": 2.74, "resistivity_times_mean_free_path_1e-16_ohm_m2": 17.4, "lowest_plasma_frequency_eV": 2.5, "highest_plasma_frequency_eV": 3.64, "resistivity_times_mean_free_path_along_best_axis_1e-16_ohm_m2": 12.6, "resistivity_times_mean_free_path_along_worst_axis_1e-16_ohm_m2": 21.5}, "ground_state": {"method": "r²SCAN", "program": "dft", "energy_above_hull_meV_per_atom": 4, "magnetic_order": "none"}, "notes_on_the_results": {"notes": ["The plasma frequency is 2.50 eV in the ab plane and 3.64 along c, with a root mean square of 2.93. On their own k-mesh, these sums have 0.74 states per eV and atom at the Fermi level.", "The resistivity times λ is 21.5 × 10⁻¹⁶ Ω m² in the ab plane and 12.6 along c, with a harmonic mean of 17.4."]}, "run_times": {"this_property": ["r²SCAN single point with band energies, 2 runs (9 atoms, 360 k-points): 18 s (bands at 56 k-points) and 24 s (bands at 126 k-points) on 4 vCPUs (AMD EPYC).", "r²SCAN single point with band energies (9 atoms, 360 k-points, bands at 320 k-points): 23 s on 16 vCPUs (Intel Xeon).", "BoltzTraP2, band interpolation and Boltzmann transport, 2 runs (9 atoms, 6 bands): 3 s (56 irreducible k-points) and 4 s (126 irreducible k-points) on 4 vCPUs (AMD EPYC).", "Together these used 9.4 vCPU-minutes."]}}